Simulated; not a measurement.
{"formula": "GeO2", "space_group": "Pbcn", "property": "Seebeck coefficient against doping and temperature", "of": {"carriers": "electrons"}, "method": {"name": "Boltzmann equation at a constant relaxation time, on r²SCAN's bands with spin–orbit coupling", "program": "The DFT code and BoltzTraP2 26.3.1"}, "notes": ["BoltzTraP2 interpolated the bands from 253 k-points that symmetry leaves distinct, and misses further points near the edges by about 3 meV.", "Each mass is that of one parabolic band with as many electrons and the same conductivity or Seebeck coefficient.", "The values without an axis are for grains of all orientations side by side.", "While one sign of carrier conducts, the coefficient depends on how the relaxation time changes with energy, and not on its length. The second set of values has scattering in proportion to the density of states, which in doped crystals missed measurements by more, nearly always falling short, and sometimes had the wrong sign.", "The highest power factor is sought among the dopings of 10¹⁷ to 10²¹ per cm³ that give the coefficient the carriers' own sign, and leave the Fermi level within 0.5 eV of the gap.", "Doping only moves the Fermi level in the static crystal's bands, which is crude at 10²¹ per cm³. Phonon drag and polarons are left out, and whether the crystal can be so doped or so heated isn't calculated.", "The remaining notes are on the crystal's structure and ground state.", "The gap in r²SCAN is typically 20 to 30% too narrow, by our tests."], "caution": "Some of these results are doubtful; see the notes after them.", "structure": {"cell": {"a": 4.31, "b": 5.326, "c": 4.771}, "sites": [["Ge", "4c", 0, 0.1578, 0.25], ["O", "8d", 0.2319, 0.1133, 0.5794]], "relaxed_in": "r²SCAN", "starting_structure": "a calculated one from the Materials Project"}, "values": {"net_doping_per_cm3": [1e+18, 1e+19, 1e+20, 1e+21], "seebeck_coefficient_microvolt_per_K": {"300 K": [-315, -136, -36, null], "600 K": [-404, -214, -71, null], "900 K": [-458, -264, -102, null]}, "seebeck_coefficient_with_scattering_by_density_of_states_microvolt_per_K": {"300 K": [-266, -100, -20, null], "600 K": [-355, -168, -41, null], "900 K": [-406, -215, -63, null]}, "seebeck_coefficient_by_axis_microvolt_per_K": {"a": {"300 K": [-315, -136, -36, null], "600 K": [-404, -214, -70, null], "900 K": [-458, -264, -101, null]}, "b": {"300 K": [-314, -136, -36, null], "600 K": [-404, -214, -70, null], "900 K": [-458, -264, -101, null]}, "c": {"300 K": [-315, -137, -36, null], "600 K": [-405, -214, -71, null], "900 K": [-459, -265, -102, null]}}, "conductivity_over_relaxation_time_1e18_per_ohm_m_s": {"300 K": [0.11, 1.1, 9.8, null], "600 K": [0.11, 1.1, 9.7, null], "900 K": [0.1, 1.0, 9.5, null]}, "conductivity_over_relaxation_time_by_axis_1e18_per_ohm_m_s": {"a": {"300 K": [0.11, 1.1, 9.5, null], "600 K": [0.1, 1.0, 9.3, null], "900 K": [0.1, 0.99, 9.2, null]}, "b": {"300 K": [0.11, 1.1, 9.7, null], "600 K": [0.11, 1.1, 9.6, null], "900 K": [0.1, 1.0, 9.4, null]}, "c": {"300 K": [0.12, 1.1, 10, null], "600 K": [0.11, 1.1, 10, null], "900 K": [0.11, 1.1, 10, null]}}, "fermi_level_above_the_conduction_band_bottom_eV": {"300 K": [-0.03, 0.06, 0.29, null], "600 K": [-0.11, 0.02, 0.29, null], "900 K": [-0.22, -0.03, 0.27, null]}, "conductivity_mass_in_electron_masses": {"300 K": [0.25, 0.26, 0.29, null], "600 K": [0.26, 0.26, 0.29, null], "900 K": [0.27, 0.27, 0.3, null]}, "seebeck_mass_in_electron_masses": {"300 K": [0.25, 0.25, 0.26, null], "600 K": [0.25, 0.25, 0.26, null], "900 K": [0.25, 0.25, 0.26, null]}, "highest_power_factor_over_relaxation_time_1e10_W_per_m_K2_s": {"300 K": 2.0, "600 K": 5.7, "900 K": 10}, "doping_at_that_power_factor_per_cm3": {"300 K": 1e+19, "600 K": 3e+19, "900 K": 6e+19}, "seebeck_coefficient_at_that_power_factor_microvolt_per_K": {"300 K": -132, "600 K": -134, "900 K": -136}, "gap_of_these_bands_eV": 2.81}, "ground_state": {"method": "r²SCAN", "program": "dft", "energy_above_hull_meV_per_atom": 36, "magnetic_order": "none"}, "notes_on_the_results": {"notes": ["The bands have a gap of 2.81 eV, against a gap of 2.81 eV without spin–orbit coupling.", "Within 0.3 eV of their bottom, the conduction bands have minima at Γ (one valley).", "A null Seebeck coefficient at one doping is where the Fermi level would lie over 0.5 eV beyond the gap, which wasn't calculated.", "The remaining notes are on the crystal's structure and ground state.", "The crystal lies 36 meV per atom above another structure of this formula, one from the Materials Project in space group P4_2/mnm."], "on_the_method": {"known_error": "In our only tests with gaps over 1 eV in r²SCAN, on three oxides and TiCoSb, whose gaps reach 2.2 eV, it fell short of all 14 measured coefficients, typically by a third."}}, "run_times": {"this_property": ["r²SCAN+SOC single point with band energies, 3 runs (12 atoms, 96 k-points): from 9 s (bands at 40 k-points) to 18 s (bands at 166 k-points) on 16 vCPUs (AMD EPYC), summing to 40 s.", "BoltzTraP2, band interpolation and Boltzmann transport (12 atoms, 7 bands, 253 irreducible k-points): 7 s on 4 vCPUs (Intel Xeon).", "BoltzTraP2, band interpolation and search for valleys (12 atoms, 7 bands, 253 irreducible k-points): 4 s on 4 vCPUs (Intel Xeon).", "Together these used 11 vCPU-minutes."]}}